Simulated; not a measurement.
{"formula": "FeCr2O4", "space_group": "I4_1/amd", "property": "relaxed structure and ground state", "method": {"name": "r²SCAN+U (U = 2.5 eV on Fe and 1 eV on Cr)", "program": "dft", "in_general": "The crystal is relaxed with density functional theory in a plane-wave PAW code, using r²SCAN+U, with spin. That is r²SCAN, a meta-GGA functional, with Dudarev's U of 1.4 eV on Ti, 1 eV on V, 1 eV on Cr, 1.7 eV on Mn, 2.5 eV on Fe, 2.3 eV on Co, 2.4 eV on Ni, 2.7 eV on Mo and 3 eV on W. DFT starts from a learned potential's guess (PET-MAD or PET-OMat) where that lies near the starting structure, and from the starting structure too where the guess goes far. A few collinear magnetic orders are tried wherever a moment survives, and the relaxation keeps the starting symmetry unless such an order, or an order of the orbitals, lowers it. All this is at 0 K, for perfectly ordered crystals, without zero-point energy, spin–orbit coupling or long-range dispersion forces. Each U acts on the metal's d orbitals, made orthogonal to its neighbours' orbitals. Shinagawa et al. fitted the values to oxides' enthalpies and cathodes' voltages (2026, arXiv:2611.35542), and we refitted V's and Fe's to measured enthalpies, since theirs act on other orbitals and are too strong on these. With a U the d electrons can settle in several states. So where a magnetic ion's electrons have a choice of orbitals, or a magnet has little or no gap, the DFT code searches for the lowest state within the cell. Where its orbitals have less symmetry than the crystal, the atoms are free to follow. Bonding puts some charge into orbitals that are formally empty, most often under 0.4 of an electron for each orbital and spin, but up to about 0.75 in those that point at the anions around trivalent or tetravalent Mn or Ni. So a d shell's printed occupations add up to more than its ion's count, by about 0.3 for a divalent ion in an oxide, 1 for a trivalent one, 2 for a tetravalent one, and 2 to 4.5 where it is formally empty.", "caveats": ["The reference energies of O₂, F₂, Cl₂ and each metal with a U, and most values of U, were fitted to measured formation enthalpies, which may have included this crystal's.", "Iron's U was chosen here to suit measured enthalpies, one measured voltage and the measured band gap of Fe₂O₃."]}, "caution": "Some of these results are doubtful; see the notes after them.", "structure": {"origin_choice": 2, "cell": {"a": 5.895, "c": 8.522}, "sites": [["Fe", "4a", 0, 0.75, 0.125], ["Cr", "8d", 0, 0, 0.5], ["O", "16h", 0, 0.0228, 0.2658]], "relaxed_in": "r²SCAN+U (U = 2.5 eV on Fe and 1 eV on Cr)", "starting_structure": "a measured one from the Crystallography Open Database", "before_relaxation": {"space_group": "Fd-3m", "origin_choice": 2, "cell": {"a": 8.376}, "sites": [["Fe", "8a", 0.125, 0.125, 0.125], ["Cr", "16d", 0.5, 0.5, 0.5], ["O", "32e", 0.2627, 0.2627, 0.2627]]}}, "values": {"volume_Å3_per_atom": 10.58, "density_g_per_cm3": 5.02, "formation_energy_eV_per_atom": -2.166, "band_gap_eV": 1.97, "least_direct_gap_eV": 1.98, "magnetic_order": "ferrimagnetic", "net_spin_moment_μB_per_formula_unit": 2.0, "largest_atomic_spin_moment_μB": 3.32}, "measured": ["Measured at an unlisted temperature, in space group Fd-3m: a = 8.376 Å (Lenaz et al., Physics and Chemistry of Minerals, 2004; COD 9007325). The relaxed volume is 0.8% larger. The relaxed crystal is less symmetric than the measured one: its cell's shape differs by strains of up to 1.5%, and its atoms are displaced by up to 0.03 Å."], "notes_on_the_results": {"notes": ["Relaxed FeCr₂O₄: space group I4_1/amd, 14 atoms in the primitive cell, 10.58 Å³ per atom, 5.02 g/cm³", "The crystal began in space group Fd-3m with 14 atoms in the primitive cell, and lost some of that symmetry.", "Neighbours: Fe has 4 O at 2.01 Å [FeO₄ tetrahedron]. Cr has 6 O at 2.00 Å [CrO₆ octahedron, angles 83 to 97°]. O has 3 Cr at 2.00 Å and 1 Fe at 2.01 Å. The shortest Cr–Cr distance is 2.95 Å, Fe–Cr 3.46 Å and Fe–Fe 3.64 Å.", "Formation energy: −2.166 eV per atom, from Fe's fitted energy, Cr's fitted energy and O₂'s fitted energy.", "Magnetism: ferrimagnetic, with a net moment of 2.00 μB per formula unit (μ₀M = 0.315 T). Spins are parallel out to 2.98 Å, and opposed in all of the Cr–Fe pairs at 3.46 Å and in all at 3.52 Å. The moments within atomic spheres, whose radii are about 0.4 of each atom's shortest bond and so grow with it, are Fe −3.32, Cr 2.45 μB.", "This is the lowest state found from 13 collinear starts. On the structure relaxed from parallel spins, rougher runs with fewer k-points give the states these energies in meV per Fe or Cr atom, by the share of pairs that are opposed: this order (none of Cr–Cr at 2.95 Å, none at 2.99 Å, all of Cr–Fe at 3.47 Å and none of Fe–Fe at 3.65 Å), −37; half of Cr–Cr at 2.95 Å, half at 2.99 Å, 3/4 of Cr–Fe at 3.47 Å and none of Fe–Fe at 3.65 Å, −33; all of Cr–Cr at 2.95 Å, half at 2.99 Å, half of Cr–Fe at 3.47 Å and all of Fe–Fe at 3.65 Å, −30; parallel, 0. With each relaxed and with the full k-points, this state lies 38 meV per Fe or Cr atom below parallel spins. The list leaves out further states, from −29 up.", "Occupations of the d shells' natural orbitals, out of 1 for each spin, with U = 1 eV on Cr and 2.5 eV on Fe: Fe, majority 1.00, 0.99 × 4 and minority 0.98, 0.10 × 2, 0.07, 0.04; Cr, majority 0.98 × 3, 0.31, 0.30 and minority 0.24 × 2, 0.09 × 3.", "These electrons may settle in several states, and this is the lowest that a search found in this cell. Their orbitals have less symmetry than the starting structure, and the atoms were free to follow. A run that starts from free atoms' orbitals, with high parallel spins, ends instead in a metal. That lies 101 meV per atom above the lowest state that a search of the orbitals finds, with both on a starting guess that a learned potential had relaxed and DFT hadn't.", "Band gap (r²SCAN+U): 1.97 eV, indirect, from a point near k = (0.63, 0, 0) to a point near k = (0.48, 0.48, 0). Both edges belong to the majority spin. The least direct gap within one spin is 1.98 eV, at a point near k = (0.48, 0.46, 0.02). Here k is in the reciprocal axes of the conventional cell."]}, "run_times": {"this_calculation": ["r²SCAN+U single point, 23 runs: from 5 s (14 atoms, 75 k-points, light settings) to 38 s (14 atoms, 75 k-points, spin-polarised, light settings) on 4 vCPUs, summing to 7.8 min.", "r²SCAN+U search for the lowest filling of the orbitals, 3 runs (14 atoms, 16 k-points, spin-polarised, light settings): 7 to 88 s each on 4 vCPUs, summing to 2.7 min.", "r²SCAN+U relaxation, 5 runs (14 atoms, spin-polarised): from 77 s (75 k-points, 4 steps) to 3.0 min (75 k-points, 7 steps) on 4 vCPUs, summing to 9.5 min.", "r²SCAN+U relaxation, 3 runs (spin-polarised): from 21 s (14 atoms, 245 k-points, 2 steps) to 92 s (28 atoms, 36 k-points, 6 steps) on 16 vCPUs, summing to 2.9 min.", "r²SCAN+U single point with band energies, 2 runs (14 atoms, 245 k-points, spin-polarised): 16 s (bands at 29 k-points) and 20 s (bands at 61 k-points) on 16 vCPUs (Intel Xeon).", "r²SCAN+U single point with band energies, 2 runs (14 atoms, 245 k-points, spin-polarised): 49 s (bands at 7 k-points) and 71 s (bands at 14 k-points) on 4 vCPUs (Intel Xeon).", "Together these used 2.4 vCPU-hours."]}}